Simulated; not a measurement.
{"formula": "Ag2PdF5", "space_group": "Immm", "property": "magnetic ground state among collinear orders", "method": {"name": "r²SCAN", "program": "dft", "known_error": "On insulators without a U in our tests, it told rightly whether a magnet has a net moment or is an antiferromagnet in 124 of 135, missed measured ordered moments by 0.4 μB on average, and gave an order to 9 of 22 that really have none. Its competing phases and elements may have used any of our builds. Put on one zero, their energies agreed within 0.13 meV per atom in nine of ten, but about one magnetic run in fifty ended in another state."}, "notes": ["The moments are spins alone, and a site's is that within a sphere whose radius is about 0.4 of its atom's shortest bond."], "caution": "Some of these results are doubtful; see the notes after them.", "structure": {"cell": {"a": 4.191, "b": 5.411, "c": 9.954}, "sites": [["Ag", "4i", 0, 0, 0.3549], ["Pd", "2a", 0, 0, 0], ["F", "2b", 0, 0.5, 0.5], ["F", "8l", 0, 0.2535, 0.1412]], "relaxed_in": "r²SCAN", "starting_structure": "a calculated one from the Alexandria database"}, "values": {"magnetic_order": "antiferromagnetic", "kind_of_order_is_decided_in_this_method": true, "net_moment_μB_per_formula_unit": 0.0, "site_moments_μB": {"Pd": [0.43, -0.43]}, "list_of_orders": [{"order": "the ground state's order (spins opposed in all of the Pd–Pd pairs at 4.18 Å and none at 5.42 Å)", "energy_meV_per_magnetic_atom": -67}, {"order": "spins opposed in all of the Pd–Pd pairs at 4.18 Å and all at 5.42 Å", "energy_meV_per_magnetic_atom": -66}, {"order": "no moments", "energy_meV_per_magnetic_atom": 0}]}, "ground_state": {"method": "r²SCAN", "program": "dft", "energy_above_hull_meV_per_atom": 7}, "notes_on_the_results": {"notes": ["By their coarse meshes of k-points, the list's energies can be several meV off.", "The crystal's relaxation began in space group C2/m with 8 atoms in the primitive cell, and ended within 0.03 Å of the higher symmetry of space group Immm.", "The crystal lies 7 meV per atom above another structure of this formula, one from Alexandria in space group C2/c.", "Spins are opposed in all of the Pd–Pd pairs at 4.19 Å and in none at 5.41 Å. The spins form alternating (101) layers, 3.9 Å apart. The pairs that F bridges at over 140° are Pd–F–Pd at 4.19 Å (180°), all opposed.", "This is the lowest state found from ten collinear starts. The list's distances and energies, per Pd, are from rougher runs with fewer k-points, on the structure relaxed from parallel spins. With the two compared states relaxed and with the full k-points, this state lies 51 meV per Pd below the state without moments. In the list, the state at 0 is a metal.", "Without a U, the gap in r²SCAN of a compound with moments on an open d shell can be several times too narrow."]}}